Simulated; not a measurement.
{"material": "Pm-3m LuPd(110) on Cmcm YGe(111)", "family": "joints between two conductors", "design": {"substrate": "YGe", "film": "LuPd", "fit": 1}, "method": "One abrupt interface between two stoichiometric slabs in vacuum, at 0 K, with the film strained to the substrate. Indices are on the axes of each space group's standard setting. Each crystal was relaxed beforehand in r²SCAN+rVV10 in VASP. The learned potential PET-MAD ranked its faces and endings, and with D3 chose the arrangement, and but for magnetic metals and some other magnets set the film's thinning and inner displacements and each slab's far face, which DFT holds as they are. r²SCAN+rVV10 in our DFT code (PAW, 480 eV, dipole correction) relaxed up to 6 Å on each side of the interface, and the same atoms of each slab alone, for up to three pairs of endings. The values are those of the pair with the highest work of separation less the cost of its two cuts, which is the potential's less what the bare slabs gain in DFT.", "check_against_measurements": {"summary": "The works were compared with published values for 30 pairs. The 6 pairs of solid elements, whose values rest on estimated surface energies, were 0.27 J/m² off (root mean square), but the 24 of a metal on a carbide, nitride or boride, mostly measured as liquid drops and then raised by 28% (the median by which the solid metals' calculated surface energies exceed their liquids' measured surface tensions), were 1.3 J/m² too high on average, and their differences hardly beat predicting none (1.15 against 1.26 J/m²). The work functions of 41 faces, nearly all of elements, were 0.31 eV off, and 0.11 eV too low on average. Works between other compounds, and the distance, are unchecked. About a fifth of the library was added after this comparison: most of its magnets, ordered alloys and semimetals, every crystal of over 24 atoms, and those with Pr, Nd or a noble gas.", "properties": {"work of separation": {"bar": "missed, with an error in a change of 1.18 J/m², against a bar of 0.45 and 1.44 for predicting no change", "least_change_taken_as_resolved": "1.45 J/m²"}, "contact potential": {"bar": "missed, with an error in a change of 0.41 eV, against a bar of 0.30 and 0.82 for predicting no change", "least_change_taken_as_resolved": "0.45 eV"}}}, "known_limit": "Where our DFT code holds a lanthanide's 4f shell in the core, it uses pslibrary's PAW files with an added f projector. That projector was set by agreement with VASP, so a repeat in VASP isn't wholly independent.", "warnings": ["The 4f electrons of Lu are held in the core, as for a trivalent atom, by pslibrary's PAW files with an added f projector that was set by agreement with VASP.", "Nothing tests how far the two crystals would react in time, or whether this interface could be grown. Other faces, endings or oxygen contents can give very different values."], "substrate": {"formula": "YGe", "space_group": "Cmcm", "lattice_lengths_A": [4.276, 10.685, 3.942], "face": "(111)", "cells_in_the_ending": 1, "outer_planes_before_relaxing": "YGe, YGe at 0.8 Å, YGe at 2.9 Å", "on_the_relaxed_bare_face": "each element's outermost atom lies at a depth of 0.0 Å for Ge and 0.3 Å for Y", "bare_work_function_eV": 3.75}, "film": {"formula": "LuPd", "space_group": "Pm-3m", "lattice_lengths_A": [3.395, 3.395, 3.395], "face": "(110)", "cells_in_the_ending": 1, "outer_planes_before_relaxing": "LuPd, LuPd at 2.4 Å", "on_the_relaxed_bare_face": "each element's outermost atom lies at a depth of 0.0 Å for Lu and 0.3 Å for Pd", "note": "The lattice lengths are the unstrained crystal's, and the bare levels the strained film's.", "bare_work_function_eV": 3.46}, "fit": "2 cells of LuPd(110) on 1 of YGe(111), with [1-1-1] along [1-10], in 32.2 Å² and 40 atoms; the film is strained by +2.8% and −3.9% in the plane and +0.8% along its normal", "values": {"work_of_separation_J_per_m2": 2.2, "shortest_distance_across_A": 2.82, "contact_potential_eV": -0.3}, "standard_errors": {}, "definitions": {"work_of_separation_J_per_m2": "The energy to part the interface into two relaxed slabs, with the film still strained.", "shortest_distance_across_A": "The shortest distance between an atom of the substrate and one of the film.", "contact_potential_eV": "The film's work function less the substrate's, on the bare faces that join."}, "search": ["the learned potential PET-MAD, with D3's dispersion, relaxed 32 placings, and has a work of separation of 2.37 J/m² for this one", "YGe ends, before relaxing and in one cell of its face, in YGe, YGe at 0.8 Å, YGe at 2.9 Å", "LuPd ends, before relaxing and in one cell of its face, in LuPd, LuPd at 2.4 Å"], "other_endings": [], "bonding": "shortest distance across 2.82 Å (Lu–Ge, the film's atom first); contacts within 1.17 times their covalent radii and 0.7 Å of both atoms' shortest: Lu–Ge 9.3 per nm² at 2.82–3.08 Å, Pd–Y 9.3 per nm² at 2.90–3.41 Å, Pd–Ge 3.1 per nm² at 2.91 Å, Lu–Y 3.1 per nm² at 3.52 Å", "structure": {"cell_A": [[5.755, 0.0, 0.0], [1.589, 5.595, 0.0], [0.0, 0.0, 38.4]], "symbols": "Ge Y Y Ge Ge Y Y Ge Ge Y Y Ge Ge Y Y Ge Ge Y Y Ge Lu Pd Lu Pd Lu Pd Lu Pd Lu Pd Lu Pd Lu Pd Lu Pd Lu Pd Lu Pd", "substrate_atoms": 20, "positions_from_the_learned_potential_A": [[4.68, 0.44, 7.13], [6.05, 3.14, 7.38], [3.34, 5.41, 7.94], [3.19, 2.41, 7.94], [4.79, 3.33, 9.98], [4.56, 0.38, 10.11], [1.8, 2.56, 10.72], [3.14, 5.21, 10.87], [3.22, 0.52, 12.75], [4.55, 3.16, 12.9], [1.8, 5.33, 13.52], [1.54, 2.38, 13.67], [3.21, 3.28, 15.57], [2.97, 0.32, 15.69], [5.96, 2.51, 16.31], [1.55, 5.14, 16.45], [1.62, 0.44, 18.34], [2.98, 3.09, 18.55], [6.0, 5.34, 19.1], [5.85, 2.4, 19.22], [1.17, 0.37, 31.27], [1.96, 3.17, 30.95], [3.01, 1.77, 28.74], [5.89, 1.77, 28.88], [1.18, 0.38, 26.38], [1.97, 3.17, 26.38], [2.94, 1.77, 23.99], [5.85, 1.77, 23.93], [1.28, 0.5, 21.31], [1.76, 3.37, 21.41], [4.84, 3.17, 31.27], [4.04, 0.37, 30.95], [6.68, 4.57, 28.74], [3.8, 4.57, 28.88], [4.85, 3.17, 26.38], [4.05, 0.38, 26.38], [6.77, 4.54, 23.97], [3.85, 4.58, 24.05], [4.65, 3.14, 21.66], [4.09, 0.28, 21.89]], "relaxed_positions_A": [[4.68, 0.44, 7.13], [6.05, 3.14, 7.38], [3.34, 5.41, 7.94], [3.19, 2.41, 7.94], [4.79, 3.33, 9.98], [4.56, 0.38, 10.11], [1.8, 2.56, 10.72], [3.14, 5.21, 10.87], [3.22, 0.52, 12.75], [4.55, 3.16, 12.9], [1.8, 5.33, 13.52], [1.54, 2.38, 13.67], [3.2, 3.29, 15.56], [2.96, 0.35, 15.7], [5.96, 2.52, 16.31], [1.55, 5.16, 16.45], [1.61, 0.46, 18.35], [2.97, 3.12, 18.53], [5.99, 5.33, 19.09], [5.83, 2.39, 19.22], [1.18, 0.36, 31.29], [1.98, 3.16, 30.97], [3.02, 1.76, 28.76], [5.9, 1.76, 28.89], [1.19, 0.36, 26.39], [1.99, 3.16, 26.39], [2.95, 1.76, 24.01], [5.86, 1.77, 23.97], [1.25, 0.48, 21.33], [1.73, 3.34, 21.42], [4.86, 3.16, 31.29], [4.06, 0.36, 30.97], [6.7, 4.55, 28.76], [3.82, 4.56, 28.89], [4.86, 3.16, 26.39], [4.07, 0.36, 26.39], [6.78, 4.53, 23.96], [3.85, 4.56, 24.07], [4.64, 3.13, 21.67], [4.07, 0.27, 21.92]], "largest_force_eV_per_A": 0.026}, "run_times": ["structure search with the learned potential PET-MAD and D3 (40 atoms): 99 s on 16 vCPUs (Intel Xeon).", "r²SCAN+rVV10 relaxation of a slab in our DFT code, 2 runs (20 to 40 atoms): 110 to 153 s each on 16 vCPUs (AMD EPYC, Intel Xeon).", "r²SCAN+rVV10 single point of a slab in our DFT code, 2 runs (20 to 40 atoms): 28 to 397 s each on 16 vCPUs (AMD EPYC).", "r²SCAN+rVV10 relaxation of a slab in our DFT code (20 atoms): 30 s on 16 vCPUs (AMD EPYC).", "r²SCAN+rVV10 single point of a slab in our DFT code (20 atoms): 21 s on 16 vCPUs (AMD EPYC)."]}